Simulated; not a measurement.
{"formula": "Cs2CaCdCl6", "space_group": "Fm-3m", "property": "orbital make-up of the electronic states", "method": {"name": "r²SCAN+rVV10, with Löwdin's projections of the states", "program": "our DFT code", "known_error": "In our tests on 61 crystals, our DFT code and VASP agreed within 0.05 eV on a centre and 1 point on a share nine times in ten, but another choice of orbitals often changes a share by 10 to 60% of itself, and typically moves a centre by 0.1 eV, or by 0.3 for an early metal's d and 0.7 for a metal's p."}, "notes": ["Our DFT code projects the states on free atoms' orbitals, made orthogonal by Löwdin's method, and our own script averages over energy, so counts and shares are approximate.", "A shell's centre is the mean energy of the middle 80% of its filled states, over all its element's atoms, and its marks are the means around their 10% and 90% points. Its count includes its share of the bonds, so a formally empty shell has one too.", "In our tests against measurement (in arXiv:1505.05245 and arXiv:2007.11150), r²SCAN put the d states of Zn and Cd 1.6 to 3.2 eV too high.", "Energies are from the valence-band top, and states are counted down to −17 eV. A shell may have gaps between its marks, so its centre is a mean and needn't be a level. Weight in a distant band can pull a mark far out, and the centre too.", "The shares of the highest filled and the lowest empty state are means over any states that are degenerate with them. Those within 0.3 eV can differ, since a flatter band nearby can outweigh that state.", "The empty d shell of Ca is projected on for the shares, and not for the counts.", "The empty d shell of Cs isn't projected on, so the other atoms' shares take in part of that weight.", "The d shell of Ca is wide enough to take in part of the neighbours' states, so its weight in the filled states can be too high.", "These states are calculated without spin–orbit coupling, which would split Cs 5p.", "The remaining notes are on the crystal's structure and ground state.", "The gap of a halide in r²SCAN+rVV10 is typically 25 to 35% too narrow, by our tests."], "caution": "Some of these results are doubtful; see the notes after them.", "values": {"filled_shells": {"Cs 5p": {"electrons_per_atom": 6.0, "centre_eV": -5.76, "lower_mark_eV": -5.8, "upper_mark_eV": -5.7}, "Cd 4d": {"electrons_per_atom": 10.0, "centre_eV": -6.32, "lower_mark_eV": -6.4, "upper_mark_eV": -5.7}, "Cl 3p": {"electrons_per_atom": 5.8, "centre_eV": -0.96, "lower_mark_eV": -2.4, "upper_mark_eV": -0.2}}, "shares_within_0.3_eV_of_the_valence_band_top_percent": {"Cl 3p": 97, "Cd 4d": 1, "the rest": 1}, "shares_within_0.3_eV_of_the_conduction_band_bottom_percent": {"Cl 3p": 12, "the rest": 88}, "shares_of_the_highest_filled_state_percent": {"Cl 3p": 100}, "shares_of_the_lowest_empty_state_percent": {"Cl 3p": 8, "the rest": 92}}, "structure": {"cell": {"a": 10.582}, "sites": [["Cs", "8c", 0.25, 0.25, 0.25], ["Ca", "4a", 0, 0, 0], ["Cd", "4b", 0.5, 0.5, 0.5], ["Cl", "24e", 0.2537, 0, 0]], "relaxed_in": "r²SCAN+rVV10", "starting_structure": "a calculated one from the Alexandria database"}, "ground_state": {"method": "r²SCAN+rVV10", "program": "our DFT code", "energy_above_hull_meV_per_atom": 0, "magnetic_order": "none"}, "notes_on_the_results": {"notes": ["The highest energy at which Cs 5p holds most of the states is −5.65 eV, and the next band begins 1.85 eV above that.", "The rest of the states lies in shells that aren't named, such as most elements' outer s, or in no orbital, as between the atoms. At the conduction-band bottom it is so large that the named shells are a poor description. Most metals' empty p shells aren't projected on, so their neighbours' counts and shares take in part of that weight."]}, "run_times": {"this_property": ["Our DFT code, r²SCAN+rVV10 single point with density of states, 2 runs (10 atoms, 4×4×4 k-mesh, 9×9×9 k-mesh for the density of states): 11 to 15 s each on 16 vCPUs (Intel Xeon).", "Of these, the runs added for the analysis of the shells (methods run: r²SCAN+rVV10) used 2.9 vCPU-minutes.", "Of these, the runs added for the analysis of the band edges (methods run: r²SCAN+rVV10) used 4.0 vCPU-minutes.", "A calculation may also rest on runs that weren't added for it."]}}